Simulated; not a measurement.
{"formula": "Zr2Mn", "space_group": "C2/m", "property": "relaxed structure and formation energy", "method": {"name": "r²SCAN", "program": "dft", "known_error": "On magnetic metals in our tests, it missed measured formation enthalpies by 0.08 eV per atom and volumes by 2% on average. Its competing phases and elements may have used any of our builds. Put on one zero, their energies agreed within 0.13 meV per atom in nine of ten, but about one magnetic run in fifty ended in another state."}, "notes": ["The hull is built from a list of measured and predicted phases of these elements, in the same method. Most of those were relaxed by a learned potential and then loosely by DFT, which in a few left the potential's cell as it was.", "In our tests the cohesive energies of 22 transition metals missed by 0.4 eV per atom on average, and a compound carries its elements' errors in proportion.", "The states at the Fermi level are averaged over about 0.1 eV.", "A label such as Zr1 counts that element's sites, in the structure's order.", "The formation energy is relative to ω-Zr (lower in r²SCAN than its usual form) and antiferromagnetic δ-Mn (lower in r²SCAN than its usual form).", "r²SCAN can give a metal moments that are too large, or that the real one lacks, and can choose the wrong order.", "r²SCAN's large moments on Mn made several metals' volumes over 5% too large in our tests."], "structure": {"cell": {"a": 11.124, "b": 3.19, "c": 8.223, "beta": 121.85}, "sites": [["Zr", "4i", 0.0943, 0, 0.3559], ["Zr", "4i", 0.3527, 0, 0.9521], ["Mn", "4i", 0.3682, 0, 0.3342]], "relaxed_in": "r²SCAN", "before_relaxation": {"source": "a guess, made by putting other elements into a known structure and scaling its cell", "space_group": "C2/m", "cell": {"a": 10.775, "b": 3.395, "c": 7.921, "beta": 127.6}, "sites": [["Zr", "4i", 0.0673, 0, 0.3539], ["Zr", "4i", 0.3208, 0, 0.9064], ["Mn", "4i", 0.355, 0, 0.3599]]}}, "values": {"formation_energy_eV_per_atom": -0.008, "energy_above_hull_meV_per_atom": 77, "cohesive_energy_eV_per_atom": 4.88, "band_gap_eV": 0.0, "states_at_fermi_level_per_eV_per_atom": 0.92, "unenhanced_sommerfeld_coefficient_mJ_per_K2_per_mol_of_atoms": 2.17, "density_g_per_cm3": 6.36, "volume_Å3_per_atom": 20.65, "magnetic_order": "antiferromagnetic", "kind_of_order_is_decided_in_this_method": true, "net_moment_μB_per_formula_unit": 0.0, "dimensions_of_bonding": 3, "is_polar": false, "nearest_neighbours_Å": {"Mn–Mn": 2.76, "Zr–Mn": 2.83}, "neighbours": {"Zr1": "5 Mn (2 at 2.84, 2 at 2.90 and 1 at 3.14 Å) and 8 Zr at 3.19 to 3.39 Å", "Zr2": "3 Mn (2 at 2.83 and 1 at 3.05 Å) and 9 Zr at 2.94 to 3.37 Å [anticuboctahedron]", "Mn": "3 Mn (1 at 2.76 and 2 at 3.19 Å) and 8 Zr at 2.83 to 3.14 Å"}, "lowest_mixture_of_other_formulas": [{"formula": "ZrMn2", "space_group": "P6_3/mmc", "share_of_atoms": 0.5, "formation_energy_eV_per_atom": -0.171, "structure_is_from": "the Materials Project"}, {"formula": "Zr", "share_of_atoms": 0.5}], "energy_above_that_mixture_meV_per_atom": 77}, "notes_on_the_results": {"notes": ["DFT reaches this structure both by itself and after a learned potential has taken the relaxation's first steps. No distortion of lower symmetry was looked for, except any that an order of spins or orbitals brings, so the crystal may be unstable against one.", "Another structure of this formula, one built by analogy in space group Fd-3m, lies 24 meV per atom below the crystal. That structure has a formation energy of −0.032 eV per atom and 20.2 Å³ per atom, and is listed with 24 atoms in its primitive cell. On its own mesh of k-points, that structure's gap is zero in r²SCAN."]}, "run_times": {"relaxation_and_ground_state": ["The learned potential PET-OMat, first guess at the structure, which DFT may not use (6 atoms): 8 s on 4 vCPUs (AMD EPYC).", "r²SCAN single point, 10 runs (6 atoms, spin-polarised): from 13 s to 36 s (both of those: 288 k-points, light settings) on 4 vCPUs (Intel Xeon), summing to 3.6 min.", "r²SCAN single point, 17 runs (spin-polarised): from 4 s (12 atoms, 144 k-points, light settings) to 27 s (6 atoms, 800 k-points) on 16 vCPUs, summing to 3.4 min.", "r²SCAN relaxation, 6 runs (spin-polarised): from 6 s (6 atoms, 300 k-points, 2 steps) to 33 s (6 atoms, 375 k-points, 11 steps) on 16 vCPUs, summing to 1.7 min.", "r²SCAN single point (6 atoms, 288 k-points, spin-polarised, light settings): 63 s on 4 vCPUs (Intel Xeon).", "r²SCAN single point with band energies (12 atoms, 400 k-points, bands at 268 k-points, spin-polarised): 26 s on 16 vCPUs (AMD EPYC).", "Together these used 1.8 vCPU-hours."]}}